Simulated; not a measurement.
{"formula": "Sr3Ir4Ga2", "space_group": "C2/m", "property": "Mössbauer parameters", "of": {"nucleus": "193Ir"}, "method": {"name": "r²SCAN", "program": "dft", "known_error": "These runs use's own PAW data, which differ from the ground state's."}, "notes": ["Spin–orbit coupling is left out, which can move the gradients at and beside Ir. In our tests it moved some heavy elements' by next to nothing, and Bi's in Bi₂Se₃ by over half."], "structure": {"cell": {"a": 11.288, "b": 4.283, "c": 8.642, "beta": 101.94}, "sites": [["Sr", "2a", 0, 0, 0], ["Sr", "4i", 0.3685, 0, 0.627], ["Ir", "4i", 0.0779, 0, 0.6279], ["Ir", "4i", 0.2455, 0, 0.9262], ["Ga", "4i", 0.3386, 0, 0.2328]], "relaxed_in": "r²SCAN", "starting_structure": "a calculated one from the Alexandria database"}, "values": {"sites": {"Ir1": {"isomer_shift_mm_per_s": 1.26, "quadrupole_splitting_mm_per_s": -3.84, "Vzz_1e21_V_per_m2": -24.7, "asymmetry": 0.22, "Vzz_axis": "towards a neighbouring Ir"}, "Ir2": {"isomer_shift_mm_per_s": 0.93, "quadrupole_splitting_mm_per_s": 2.05, "Vzz_1e21_V_per_m2": 13.1, "asymmetry": 0.3, "Vzz_axis": "at 80° to its shortest bond (to Ir)"}}, "mean_isomer_shift_mm_per_s": 1.1}, "ground_state": {"method": "r²SCAN", "program": "dft", "energy_above_hull_meV_per_atom": 58, "magnetic_order": "none"}, "notes_on_the_results": {"notes": ["The parameters are for atoms at rest. Velocities are for the γ ray of 73 keV. The splitting has the sign of eQVzz, for the ground level's tabulated quadrupole moment Q of +751 mb (Stone, IAEA, INDC(NDS)-0833, 2021). A site's number counts its element's sites in the structure's order.", "By Löwdin's projections in the DFT code, Ir1's d orbitals hold 8.07 electrons, and dxy + dx²−y² − (dxz + dyz)/2 − dz² is +0.30, with z along the axis of Vzz; Ir2's d orbitals hold 8.04 electrons, and dxy + dx²−y² − (dxz + dyz)/2 − dz² is −0.41, with z along the axis of Vzz. These counts move charge from anions to cations, so they compare only between sites with like neighbours, and to about 0.03 electron. A positive imbalance makes Vzz more positive, but uneven p orbitals, which aren't counted, often outweigh it.", "The isomer shift is against Ir metal, from the density at the nucleus by a straight line that is fitted to the measured shifts of 7 sites. So few sites make the known error itself unsure, and five of them are complex ions, which we calculated in salts of our own choice."]}, "run_times": {"this_property": ["r²SCAN single point with electric field gradients (9 atoms, 1,920 k-points): 1.7 min on 16 vCPUs (Intel Xeon).", "r²SCAN single point with electric field gradients on a coarser k-mesh as a check (9 atoms, 960 k-points): 74 s on 4 vCPUs (Intel Xeon).", "r²SCAN single point (9 atoms, 480 k-points): 18 s on 16 vCPUs (AMD EPYC).", "Together these used 37 vCPU-minutes."]}}